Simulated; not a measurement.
{"formula": "BaU2O7", "space_group": "I4_1/amd", "property": "electric field gradients and quadrupole couplings", "method": {"name": "r²SCAN", "program": "dft", "known_error": "In our tests on 74 crystals, 83 quadrupole couplings of various elements lay typically 10% from the measured ones, and within 25% four times in five, though small ones can be far off."}, "notes": ["The gradients are for atoms at rest. Vzz is the tensor's principal value of largest size. A coupling is the size of eQVzz/h, for the isotope's tabulated quadrupole moment Q (Stone, IAEA, INDC(NDS)-0833, 2021). A site's number counts its element's sites in the structure's order. The gradients are calculated with harder PAW data than usual, which can change the gradients at elements other than U by about a tenth.", "Spin–orbit coupling is left out, which can move the gradients at and beside U. In our tests it moved some heavy elements' by next to nothing, and Bi's in Bi₂Se₃ by over half.", "The remaining notes are on the crystal's structure and ground state.", "Where empty 5f levels set the gap, that in r²SCAN can be far narrower than a hybrid functional's, and we haven't tested it against measurement.", "With spin–orbit coupling a gap in r²SCAN is usually too narrow, so it needn't be nearer the real one than the gap without."], "structure": {"origin_choice": 2, "cell": {"a": 7.16, "c": 11.995}, "sites": [["Ba", "4a", 0, 0.75, 0.125], ["U", "8d", 0, 0, 0.5], ["O", "4b", 0, 0.25, 0.375], ["O", "8e", 0, 0.25, 0.1539], ["O", "16f", 0.2383, 0, 0]], "relaxed_in": "r²SCAN", "starting_structure": "a calculated one from the Materials Project"}, "values": {"sites": {"Ba": {"Vzz_1e21_V_per_m2": 1.61, "asymmetry": 0.0, "isotope": "137Ba", "quadrupole_coupling_size_MHz": 9.18, "highest_NQR_line_MHz": 4.59}, "U": {"Vzz_1e21_V_per_m2": -85.8, "asymmetry": 0.16, "Vzz_axis": "at 90° to its shortest bond (to O)"}, "O1": {"Vzz_1e21_V_per_m2": 1.42, "asymmetry": 0.0, "isotope": "17O", "quadrupole_coupling_size_MHz": 0.877, "highest_NQR_line_MHz": 0.263}, "O2": {"Vzz_1e21_V_per_m2": -3.36, "asymmetry": 0.0, "isotope": "17O", "quadrupole_coupling_size_MHz": 2.08, "highest_NQR_line_MHz": 0.624}, "O3": {"Vzz_1e21_V_per_m2": -1.65, "asymmetry": 0.73, "isotope": "17O", "quadrupole_coupling_size_MHz": 1.02, "highest_NQR_line_MHz": 0.282}}}, "ground_state": {"method": "r²SCAN", "program": "dft", "energy_above_hull_meV_per_atom": 0, "magnetic_order": "none"}, "run_times": {"this_property": ["r²SCAN single point with electric field gradients (20 atoms, 128 k-points, 800 eV cutoff): 1.7 min on 4 vCPUs (AMD EPYC)."]}}